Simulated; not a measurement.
{"formula": "BaLaAlO4", "space_group": "P2_12_12_1", "property": "spin–orbit splittings at the band edges", "method": {"name": "r²SCAN with spin–orbit coupling", "program": "dft", "known_error": "In our tests on 11 semiconductors with no atom heavier than tellurium, r²SCAN's split-off energies were typically 5% under the measured ones (in Carrier and Wei, arXiv:cond-mat/0403409), while its gaps are usually too narrow, and its spin splittings have had only one test against measurement (Sakano et al., arXiv:1205.3005)."}, "notes": ["The bands, and so the gap, were made self-consistent with spin–orbit coupling, with no atom moved.", "Coordinates of k are in the reciprocal axes of the conventional cell.", "The remaining notes are on the crystal's structure and ground state.", "The gap in r²SCAN is typically 20 to 30% too narrow, by our tests."], "structure": {"cell": {"a": 5.831, "b": 7.279, "c": 9.86}, "sites": [["Ba", "4a", 0.0126, 0.0859, 0.419], ["La", "4a", 0.0157, 0.2472, 0.8028], ["Al", "4a", 0.0174, 0.5271, 0.4161], ["O", "4a", 0.0053, 0.4154, 0.5753], ["O", "4a", 0.1177, 0.7496, 0.4492], ["O", "4a", 0.2414, 0.4359, 0.3159], ["O", "4a", 0.2409, 0.9874, 0.1726]], "relaxed_in": "r²SCAN", "starting_structure": "a calculated one from the Materials Project"}, "values": {"r²SCAN_gap_without_the_coupling_eV": 5.04, "r²SCAN_gap_with_the_coupling_eV": 5.03, "valence_top_at": "near k = (0.25, 0, 0.33)", "conduction_bottom_at": "near k = (0.08, 0, 0)", "valence_spin_splitting_meV": 4, "conduction_spin_splitting_meV": 6, "conduction_spin_splitting_coefficient_α_eV_Å": "under 0.05"}, "ground_state": {"method": "r²SCAN", "program": "dft", "energy_above_hull_meV_per_atom": 0, "magnetic_order": "none"}, "notes_on_the_results": {"notes": ["Without the coupling, neither edge is a threefold level that lies clear of the other bands, so no split-off energy is given.", "Spins at the valence edge: the band's two branches lie 4.2 meV apart. The edge is a valley away from the k-points at which time reversal makes them meet, so it has no linear coefficient.", "Spins at the conduction edge: the band's two branches lie 5.8 meV apart. The edge lies 0.090 Å⁻¹ from Γ, where time reversal makes them meet, and 1.2 meV lower than the band there. Near Γ they have no splitting that is linear in k, or one with a coefficient under 0.05 eV Å."]}, "run_times": {"this_property": ["r²SCAN+SOC single point with band energies (28 atoms, 24 k-points, with a search for the band edges over many further k-points): 2.6 min on 16 vCPUs (AMD EPYC)."]}}